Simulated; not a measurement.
{"material": "W(110) on CaWO₄(112) (scheelite structure)", "family": "metal films on oxides and halides", "design": {"metal": "W(110)", "substrate": "CaWO4(112)"}, "interface": "W(110) on CaWO₄(112) (scheelite structure)", "metal_structure": "bcc", "model": "A clean film on a clean face, at 0 K. It is strained to a common cell with at least six of its atoms to a layer, and never to a smaller one or a multiple of that, even where the two lattices match, so it usually meets the face at many different sites. The work of adhesion is the work to part them, or twice the metal's surface energy if that is less. The contact angle follows from it by the Young–Dupré equation.", "method": "r²SCAN+rVV10 with PAW at 450 eV, in the DFT code. The learned potential PET-MAD searched for the face's reconstruction and the film's placing, and DFT relaxed the lowest that it found, with the ceramic's lower half held and the film's outer layers rigid. There is no dipole correction. Each material's crystal and surface energy, and an insulator's band edges, were calculated once beforehand, and aren't among this design's timed runs.", "check_against_measurements": {"summary": "The work of adhesion was compared with published wetting, mostly read at second hand (Harding 1970, Ogino 1973, Li 1992, Gladkikh 2015, and others). Nearly all is of liquid drops, whose works were divided by 0.78, the median ratio of the liquids' measured tensions to the calculated surface energies. On 46 pairs, changes were 0.73 J/m² off, against 0.84 for predicting none, but changes of substrate alone were no better than predicting none, and Fe, Co and Ni on silica came out about 1 J/m² too low. So the least change is supported only for a change of metal. A single contact angle, fitted to all pairs, does better, at 0.60. Pairs that reacted in the laboratory were left out, though some are allowed here, such as Ti on MgO. The angle was not scored, and the height and the barrier are unchecked. Three pairs that were found later, on Y₂O₃ and BaTiO₃, were missed by 0.4 to 0.6 J/m², and leave those figures nearly as they are. Only 16 of the listed crystals were compared, so the rest are unchecked, as are films of Sb, Bi and compounds.", "properties": {"work of adhesion": {"bar": "missed, with an error in a change of 0.73 J/m² where at most 0.45 was allowed, and 73% of signs right where 80% were needed", "least_change_taken_as_resolved": "0.8 J/m²"}}, "failed": {"a work of adhesion's change between two substrates": "an error in a change of 0.68 J/m², against a bar of 0.45 and 0.60 for predicting no change"}}, "warnings": ["There is no Hubbard U, and no spin unless the metal is a magnet, so electrons that pass to the oxide's cations are poorly described."], "caution": "Some of these results are doubtful; see the notes after them.", "work_of_adhesion_J_per_m2": 1.36, "work_to_part_J_per_m2": 1.36, "work_to_part_before_sides_relax_J_per_m2": 3.63, "work_to_part_by_PET_MAD_J_per_m2": 0.71, "given_back_as_sides_relax_J_per_m2": {"film": 0.18, "ceramic": 2.09}, "contact_angle_degrees": 131, "metal_surface_energy_J_per_m2": 3.91, "ceramic_surface_energy_mean_of_both_faces_J_per_m2": 0.85, "first_layer_above_highest_ceramic_atom_angstrom": 1.14, "first_layer_to_nearest_ceramic_atom": {"W–O": {"least_angstrom": 1.97, "mean_angstrom": 2.44, "film_atoms": 14, "film_atoms_near_the_least": 10, "near_means_within_angstrom": 0.35}, "W–Ca": {"least_angstrom": 3.22, "mean_angstrom": 3.67, "film_atoms": 14, "film_atoms_near_the_least": 7, "near_means_within_angstrom": 0.35}, "W–W": {"least_angstrom": 2.64, "mean_angstrom": 3.45, "film_atoms": 14, "film_atoms_near_the_least": 2, "near_means_within_angstrom": 0.35}}, "in_the_top_angstrom_of_a_cell_of_the_bare_face": "2 O", "area_angstrom2": 99.3, "film_principal_strains": [0.0478, -0.0418], "angle_as_laid_between_film_shortest_in_plane_bond_and_face_shortest_repeat_degrees": 23.7, "k_mesh": [4, 2, 1], "electron_barrier_with_HSE06_edges_eV": 1.41, "ceramic_HSE06_gap_on_its_mesh_eV": 5.69, "barrier_range_over_the_middle_atoms_eV": 0.79, "barrier_definition": "The bulk's HSE06 conduction edge, lined up on the electrostatic potential at the slab's middle atoms, less the slab's r²SCAN+rVV10 Fermi level. The range is the span of those atoms' line-ups. That span is between single sites of a thin, relaxed slab, and isn't the mean's error. In 173 test designs the innermost atoms alone moved the mean by at most about 0.25 eV.", "bulk_HSE06_and_r2SCAN_edges_seconds_on_16_CPUs": 57, "crystals": ["CaWO₄ is indexed in I41/a, with a = 5.217 Å, c = 11.261 Å, as DFT relaxed it. It started from the Crystallography Open Database's entry 9009627, which PET-MAD relaxed first."], "structure_relaxed_by_PET_MAD": {"cell_angstrom": [[0.0, 6.731, 0.0], [-14.755, 0.0, 0.0], [0.0, 0.0, 28.504]], "elements": ["O", "O", "O", "O", "O", "O", "O", "O", "Ca", "Ca", "W", "W", "Ca", "Ca", "W", "W", "O", "O", "O", "O", "O", "O", "O", "O", "O", "O", "O", "O", "O", "O", "O", "O", "Ca", "Ca", "Ca", "Ca", "W", "W", "W", "W", "O", "O", "O", "O", "O", "O", "O", "O", "O", "O", "O", "O", "O", "O", "O", "O", "Ca", "Ca", "Ca", "Ca", "W", "W", "W", "W", "O", "O", "O", "O", "O", "O", "O", "O", "W", "W", "W", "W", "W", "W", "W", "W", "W", "W", "W", "W", "W", "W", "W", "W", "W", "W", "W", "W", "W", "W", "W", "W", "W", "W", "W", "W", "W", "W", "W", "W", "W", "W", "W", "W", "W", "W", "W", "W", "W", "W", "W", "W", "W", "W", "W", "W", "W", "W", "W", "W", "W", "W", "W", "W"], "positions_angstrom": [[-1.74, 5.876, 5.5], [-9.117, 5.876, 5.5], [-1.425, 2.145, 6.403], [-8.802, 2.145, 6.403], [-7.004, 4.365, 6.609], [-14.381, 4.365, 6.609], [-5.85, 1.758, 6.784], [-13.227, 1.758, 6.784], [-3.603, 2.586, 7.294], [-10.98, 2.586, 7.294], [-14.706, 2.727, 7.193], [-7.329, 2.727, 7.193], [-5.668, 6.169, 7.32], [-13.045, 6.169, 7.32], [-1.892, 6.065, 7.193], [-9.269, 6.065, 7.193], [-3.421, 0.295, 7.413], [-10.798, 0.295, 7.413], [-2.31, 4.451, 7.883], [-9.688, 4.451, 7.883], [-0.388, 0.026, 7.971], [-7.765, 0.026, 7.971], [-5.164, 4.043, 8.538], [-12.541, 4.043, 8.538], [-0.259, 2.728, 8.974], [-7.637, 2.728, 8.974], [-5.17, 0.037, 9.501], [-12.547, 0.037, 9.501], [-3.374, 2.286, 9.596], [-10.751, 2.286, 9.596], [-2.223, 6.41, 10.017], [-9.6, 6.41, 10.017], [-1.844, 4.033, 10.288], [-9.222, 4.033, 10.288], [0.0, 0.667, 10.288], [-7.377, 0.667, 10.288], [-5.533, 4.033, 10.288], [-12.91, 4.033, 10.288], [-3.689, 0.667, 10.288], [-11.066, 0.667, 10.288], [-7.0, 5.034, 10.465], [-14.351, 5.026, 10.575], [-5.854, 2.408, 10.973], [-13.256, 2.447, 11.062], [-4.03, 4.689, 11.044], [-11.494, 4.627, 11.21], [-1.424, 2.012, 11.753], [-8.911, 2.094, 11.883], [-4.02, 0.689, 12.038], [-11.395, 0.647, 12.047], [-1.254, 4.473, 12.846], [-8.792, 4.792, 12.62], [-6.908, 0.28, 12.764], [-14.22, 0.066, 12.869], [-5.898, 4.498, 12.941], [-13.136, 4.31, 14.021], [-5.596, 2.154, 13.267], [-12.938, 1.958, 13.361], [-3.673, 5.449, 13.251], [-10.94, 5.359, 13.352], [-1.933, 2.373, 13.439], [-9.207, 2.101, 13.668], [-14.656, 5.34, 13.778], [-7.311, 5.434, 13.49], [-3.541, 3.164, 13.415], [-10.839, 2.866, 13.967], [-2.386, 0.792, 14.21], [-9.376, 0.318, 13.94], [-0.336, 2.513, 14.509], [-7.638, 2.943, 14.184], [-8.497, 5.212, 15.165], [-2.157, 5.061, 15.115], [-3.662, 12.181, 16.44], [-4.695, 9.786, 16.425], [-5.728, 7.35, 16.364], [-6.742, 11.73, 16.296], [-7.772, 9.217, 16.252], [-9.031, 7.003, 16.152], [-9.93, 11.232, 16.437], [-11.036, 8.925, 16.24], [-12.148, 6.556, 16.385], [-13.092, 10.9, 16.217], [-14.251, 8.379, 16.282], [-15.249, 5.972, 16.251], [-16.269, 10.21, 16.318], [-2.667, 7.917, 16.282], [-2.081, 5.717, 18.565], [-3.118, 10.024, 18.556], [-4.186, 7.632, 18.552], [-5.249, 11.961, 18.601], [-6.297, 9.564, 18.534], [-7.354, 7.145, 18.522], [-8.408, 11.498, 18.525], [-9.441, 9.085, 18.508], [-10.506, 6.726, 18.493], [-11.582, 11.03, 18.524], [-12.625, 8.658, 18.498], [-13.663, 6.215, 18.535], [-14.722, 10.545, 18.492], [-15.77, 8.105, 18.519], [-3.659, 12.217, 20.769], [-4.713, 9.813, 20.769], [-5.767, 7.409, 20.769], [-6.82, 11.737, 20.769], [-7.874, 9.332, 20.769], [-8.928, 6.928, 20.769], [-9.982, 11.256, 20.769], [-11.036, 8.852, 20.769], [-12.09, 6.448, 20.769], [-13.144, 10.775, 20.769], [-14.198, 8.371, 20.769], [-15.252, 5.967, 20.769], [-16.306, 10.294, 20.769], [-2.605, 7.89, 20.769], [-2.078, 5.726, 23.004], [-3.132, 10.054, 23.004], [-4.186, 7.65, 23.004], [-5.24, 11.977, 23.004], [-6.294, 9.573, 23.004], [-7.347, 7.169, 23.004], [-8.401, 11.496, 23.004], [-9.455, 9.092, 23.004], [-10.509, 6.688, 23.004], [-11.563, 11.015, 23.004], [-12.617, 8.611, 23.004], [-13.671, 6.207, 23.004], [-14.725, 10.535, 23.004], [-15.779, 8.13, 23.004]]}, "structure_relaxed_by_DFT": {"cell_angstrom": [[0.0, 6.731, 0.0], [-14.755, 0.0, 0.0], [0.0, 0.0, 28.504]], "elements": ["O", "O", "O", "O", "O", "O", "O", "O", "Ca", "Ca", "W", "W", "Ca", "Ca", "W", "W", "O", "O", "O", "O", "O", "O", "O", "O", "O", "O", "O", "O", "O", "O", "O", "O", "Ca", "Ca", "Ca", "Ca", "W", "W", "W", "W", "O", "O", "O", "O", "O", "O", "O", "O", "O", "O", "O", "O", "O", "O", "O", "O", "Ca", "Ca", "Ca", "Ca", "W", "W", "W", "W", "O", "O", "O", "O", "O", "O", "O", "O", "W", "W", "W", "W", "W", "W", "W", "W", "W", "W", "W", "W", "W", "W", "W", "W", "W", "W", "W", "W", "W", "W", "W", "W", "W", "W", "W", "W", "W", "W", "W", "W", "W", "W", "W", "W", "W", "W", "W", "W", "W", "W", "W", "W", "W", "W", "W", "W", "W", "W", "W", "W", "W", "W", "W", "W"], "positions_angstrom": [[-1.74, 5.876, 5.5], [-9.117, 5.876, 5.5], [-1.425, 2.145, 6.403], [-8.802, 2.145, 6.403], [-7.004, 4.365, 6.609], [-14.381, 4.365, 6.609], [-5.85, 1.758, 6.784], [-13.227, 1.758, 6.784], [-3.603, 2.586, 7.294], [-10.98, 2.586, 7.294], [-14.706, 2.727, 7.193], [-7.329, 2.727, 7.193], [-5.668, 6.169, 7.32], [-13.045, 6.169, 7.32], [-1.892, 6.065, 7.193], [-9.269, 6.065, 7.193], [-3.421, 0.295, 7.413], [-10.798, 0.295, 7.413], [-2.31, 4.451, 7.883], [-9.688, 4.451, 7.883], [-0.388, 0.026, 7.971], [-7.765, 0.026, 7.971], [-5.164, 4.043, 8.538], [-12.541, 4.043, 8.538], [-0.259, 2.728, 8.974], [-7.637, 2.728, 8.974], [-5.17, 0.037, 9.501], [-12.547, 0.037, 9.501], [-3.374, 2.286, 9.596], [-10.751, 2.286, 9.596], [-2.223, 6.41, 10.017], [-9.6, 6.41, 10.017], [-1.844, 4.033, 10.288], [-9.222, 4.033, 10.288], [0.0, 0.667, 10.288], [-7.377, 0.667, 10.288], [-5.533, 4.033, 10.288], [-12.91, 4.033, 10.288], [-3.689, 0.667, 10.288], [-11.066, 0.667, 10.288], [-7.009, 5.027, 10.425], [-14.365, 5.009, 10.574], [-5.825, 2.386, 10.936], [-13.222, 2.43, 11.021], [-4.026, 4.715, 11.008], [-11.499, 4.667, 11.19], [-1.394, 2.069, 11.72], [-8.885, 2.051, 11.723], [-4.023, 0.68, 12.033], [-11.379, 0.668, 12.039], [-1.239, 4.548, 12.883], [-8.84, 4.662, 12.611], [-6.954, 0.222, 12.789], [-14.164, 0.106, 12.784], [-5.904, 4.422, 12.831], [-13.099, 4.269, 13.923], [-5.572, 2.104, 13.236], [-12.936, 1.982, 13.311], [-3.616, 5.44, 13.213], [-10.94, 5.362, 13.333], [-1.923, 2.361, 13.435], [-9.214, 2.132, 13.491], [-14.579, 5.37, 13.719], [-7.308, 5.33, 13.457], [-3.528, 3.172, 13.36], [-10.828, 2.879, 13.864], [-2.405, 0.777, 14.134], [-9.501, 0.428, 13.942], [-0.306, 2.502, 14.464], [-7.637, 2.878, 14.139], [-8.599, 5.222, 15.069], [-2.316, 5.063, 15.132], [-3.757, 12.167, 16.43], [-4.777, 9.766, 16.384], [-5.793, 7.353, 16.328], [-6.77, 11.739, 16.216], [-7.838, 9.24, 16.209], [-9.061, 6.979, 16.17], [-9.994, 11.212, 16.38], [-11.095, 8.891, 16.229], [-12.199, 6.518, 16.344], [-13.145, 10.887, 16.173], [-14.308, 8.337, 16.234], [-15.312, 5.946, 16.188], [-16.362, 10.192, 16.244], [-2.727, 7.905, 16.234], [-2.146, 5.696, 18.514], [-3.187, 10.008, 18.499], [-4.257, 7.614, 18.508], [-5.337, 11.949, 18.554], [-6.364, 9.547, 18.477], [-7.431, 7.135, 18.456], [-8.479, 11.468, 18.471], [-9.516, 9.064, 18.463], [-10.568, 6.69, 18.448], [-11.643, 11.002, 18.474], [-12.696, 8.629, 18.45], [-13.736, 6.198, 18.471], [-14.779, 10.528, 18.428], [-15.838, 8.103, 18.452], [-3.727, 12.196, 20.711], [-4.781, 9.792, 20.711], [-5.835, 7.388, 20.711], [-6.889, 11.716, 20.711], [-7.943, 9.312, 20.711], [-8.997, 6.908, 20.711], [-10.051, 11.235, 20.711], [-11.105, 8.831, 20.711], [-12.159, 6.427, 20.711], [-13.212, 10.754, 20.711], [-14.266, 8.35, 20.711], [-15.32, 5.946, 20.711], [-16.374, 10.273, 20.711], [-2.674, 7.869, 20.711], [-2.146, 5.706, 22.946], [-3.2, 10.033, 22.946], [-4.254, 7.629, 22.946], [-5.308, 11.956, 22.946], [-6.362, 9.552, 22.946], [-7.416, 7.148, 22.946], [-8.47, 11.475, 22.946], [-9.524, 9.071, 22.946], [-10.578, 6.667, 22.946], [-11.632, 10.994, 22.946], [-12.686, 8.59, 22.946], [-13.739, 6.186, 22.946], [-14.793, 10.514, 22.946], [-15.847, 8.11, 22.946]]}, "notes_on_the_results": {"warnings": ["This interface has reacted: the film has pulled 1 O out of place, breaking each one's shortest bond to the ceramic. So these works are not those of an intact interface."]}, "run_times": ["search of a film's placings with PET-MAD (128 atoms): 268 s on 16 vCPUs (AMD EPYC).", "r²SCAN+rVV10 relaxation of a slab, 6 runs (56 to 128 atoms): 26 to 964 s each on 16 vCPUs (AMD EPYC, Intel Xeon).", "r²SCAN+rVV10 levels of a slab (128 atoms): 92 s on 16 vCPUs (AMD EPYC)."]}